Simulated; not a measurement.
{"film": "amorphous In–Ga–Zn oxide (In:Ga:Zn = 1:3:6)", "defect": "one added H", "method": "Plane-wave PAW DFT in VASP 6.6.1, with the potentials In_d, Ga_d_GW, Zn, O and H, at 450 eV, in a periodic amorphous cell of about 72 metal atoms, made self-consistent at the one k-point (¼, ¼, ¼). Each run begins with a rough one in PBEsol, which in a charged cell gives a BRMIX warning, as it starts from neutral atoms. Every run is a single point at a structure that r²SCAN relaxed in our DFT code, in a cell that a learned potential had quenched. A defect's structure is a minimum from a search about one site. It needn't be the lowest there, nor its charge the stable one. The cell has one defect for about 100 O, and a uniform background cancels any charge. Its O are matched to the perfect film's by the least movement, which also names any vacant site, and a distance from the defect is from the nearest of that site and its H. The O K edge is the absorption of X-rays by one O's 1s electron, in the dipole approximation, as the mean of three polarisations. The cell is made self-consistent, without spin, with a whole 1s electron or half of one taken from that O and from the cell, in the meta-GGA r²SCAN or LAK. With that density held, the empty levels are found at four special k-points. A line's energy is its level, plus the cost in total energy of the whole hole in the same functional, plus one constant for each method, which puts crystalline ZnO's highest peak at 537.6 eV, the median of seven published spectra, which span 1.1 eV. Lines are Gaussians, 1 eV wide at half height, and there are no vibrations or excitations of a second electron. Everything is for 528 to 548 eV. The edge is where the cross-section first reaches 0.25 Mb, the mean energy is weighted by it, and a peak is a maximum that stands out by 3% of the highest. An initial-state shift is the depth of r²SCAN's 1s level with no hole, less the mean in the perfect cell. For that, the levels of the half of the atoms that lie furthest from the defect are aligned with the perfect cell's. The O is the hydroxyl's, or at a vacancy the one within 4 Å whose level the vacancy changes most, up or down. It's compared with the O at the same site of the perfect film. A film's spectrum would be the mean over all its O. The initial-state shifts aren't corrected for the charged defect's periodic images or background. In, Ga and Zn count as bonded to O within 2.65, 2.35 and 2.5 Å, and to H within 2.45, 2.2 and 2.25, and H to O within 1.3.", "film's_making": "The film is modelled by 8 cubic, periodic and stoichiometric cells of 154 atoms, with no surface and no hydrogen of their own. A learned potential cooled each from a melt, at 10 K/ps from 1,900 to 700 K, at no pressure. r²SCAN relaxed the cells to zero pressure, though a cube keeps a shear stress of about 1 GPa, and aged them: it put a vacancy (neutral, and +2) or a proton at each O, or a hydride beside each metal atom, relaxed, undid that and relaxed again, and kept any form that was over 0.04 eV lower with no O–O or metal–metal bond. A wider search can still find lower ones. A sputtered or ALD film isn't made so, and its structure may differ.", "known_errors": "At three sites in r²SCAN with a whole hole, a 3×3×3 mesh in place of the four k-points changed the cross-section by 1% on average, and moved the edge and peaks by at most 0.1 eV, though a faint peak can come or go. No larger cell was tried, and no second code has repeated a spectrum.", "lab_check": "Six measured peaks of crystalline β-Ga₂O₃, In₂O₃ and Mg(OH)₂ were compared with our nearest ones. On the scale that we had fixed beforehand, from the highest peaks of ZnO and MgO, r²SCAN's with a whole hole were 1.0 eV off on average, or 30% of the peaks' spacing, which misses our bar of 15%. That matched different peaks of MgO, so after seeing the spectra we set the scale here on ZnO alone. On it the miss is 0.5 eV (15%) with a whole hole in either functional, which is no fresh test. Half a hole does as well on the oxides, but gives no separate first peak in the hydroxide. The heights weren't checked, and we found no measured spectrum of a film like these or of a defect.", "series": "O K edges: added H atoms in amorphous In–Ga–Zn oxide (In:Ga:Zn = 1:3:6)", "cell": {"name": "cell 6, site 124", "atoms_with_no_defect": "In7 Ga21 Zn42 O84", "side_Å": 12.43, "film's_density_g/cm³": 5.44}, "charge": "+1", "hydrogen_is": "a hydroxyl", "atoms_within_4_Å_of_the_defect_or_described_below,_by_their_numbers_in_this_cell,_xyz_in_Å": "H 154: 0.00 0.00 0.00; O 124: 0.27 0.90 -0.40; O 149: -0.27 -1.37 0.61; Ga 7: 1.99 0.29 -0.81; Zn 31: -1.53 1.69 -0.40; Zn 49: -1.31 -0.33 1.91; O 74: -2.46 0.14 0.43; O 116: 1.98 -1.51 -0.84; Zn 51: -2.16 -1.66 -0.26; Zn 40: 0.31 -2.51 -1.30; Ga 22: 1.15 -2.27 1.38; O 139: -0.26 0.92 2.88; O 148: -1.55 -1.96 -2.14; O 99: 3.10 0.98 0.50; Ga 14: -0.38 2.68 2.29; O 77: -1.66 3.05 1.02; O 121: 2.46 -1.40 2.28; O 114: 2.57 0.93 -2.40; Zn 46: 2.48 2.83 0.67; Zn 41: 3.04 0.40 2.38; O 144: 0.96 -3.77 0.32; O 133: -2.55 2.30 -1.89", "about_this_form": ["A wider search in r²SCAN has since found a lower form at this site and charge.", "The film doesn't go back once this defect is undone, so its changes include a lasting rearrangement."], "O": "atom 124", "is": "a hydroxyl's O", "neighbours_(and_how_many_O_each_metal_has)": "Ga at 1.86 Å (4 O), Zn at 1.97 Å (4 O); H at 1.018 Å", "from_the_defect_Å": 1.02, "in_the_perfect_film": "Ga at 1.82 Å (4 O), Zn at 1.91 Å (4 O), Zn at 1.97 Å (4 O)", "moved_from_there_Å": 0.9, "initial-state_shift_in_r²SCAN_eV": 0.52, "of_which_the_change_from_the_perfect_film_eV": 1.07, "absorption_in_the_perfect_film": {"cross-section_in_Mb_at_every_0.5_eV_from_528_eV": {"r²SCAN, whole hole": "0.00 0.00 0.00 0.00 0.00 0.01 0.03 0.08 0.17 0.31 0.49 0.65 0.80 0.92 0.99 1.04 1.05 1.02 1.01 0.95 0.81 0.66 0.59 0.55 0.49 0.42 0.38 0.36 0.33 0.36 0.41 0.41 0.39 0.39 0.38 0.37 0.36 0.37 0.34 0.31 0.28", "r²SCAN, half a hole": "0.00 0.00 0.00 0.00 0.01 0.03 0.07 0.13 0.20 0.29 0.38 0.50 0.66 0.79 0.89 1.00 1.07 1.17 1.25 1.21 1.09 0.94 0.84 0.77 0.66 0.57 0.50 0.43 0.44 0.51 0.53 0.50 0.48 0.46 0.43 0.42 0.43 0.41 0.37 0.33 0.32", "LAK, whole hole": "0.00 0.00 0.00 0.00 0.00 0.01 0.04 0.10 0.20 0.34 0.51 0.65 0.78 0.94 1.02 1.04 1.00 0.96 0.96 0.91 0.77 0.62 0.56 0.52 0.48 0.40 0.37 0.35 0.33 0.35 0.40 0.40 0.38 0.38 0.38 0.37 0.36 0.36 0.33 0.29 0.27"}, "peaks_in_eV_(and_Mb)": {"r²SCAN, whole hole": "535.7 (1.05), 543.2 (0.41)", "r²SCAN, half a hole": "537.1 (1.25), 542.8 (0.53)", "LAK, whole hole": "535.4 (1.04), 543.2 (0.40)"}, "edge_eV": {"r²SCAN, whole hole": 532.3, "r²SCAN, half a hole": 532.26, "LAK, whole hole": 532.21}, "mean_energy_eV": {"r²SCAN, whole hole": 538.61, "r²SCAN, half a hole": 538.95, "LAK, whole hole": 538.55}}, "absorption_with_the_defect": {"cross-section_in_Mb_at_every_0.5_eV_from_528_eV": {"r²SCAN, whole hole": "0.00 0.00 0.00 0.00 0.00 0.00 0.00 0.00 0.01 0.03 0.08 0.18 0.33 0.48 0.63 0.80 0.86 0.87 1.08 1.27 1.30 1.28 1.36 1.32 1.01 0.71 0.51 0.42 0.43 0.44 0.45 0.43 0.41 0.42 0.41 0.39 0.40 0.41 0.42 0.42 0.40", "r²SCAN, half a hole": "0.00 0.00 0.00 0.00 0.00 0.00 0.00 0.01 0.02 0.06 0.11 0.18 0.25 0.34 0.48 0.60 0.62 0.71 0.92 1.17 1.28 1.17 1.07 1.06 1.16 1.14 0.95 0.80 0.79 0.83 0.81 0.70 0.62 0.56 0.51 0.48 0.48 0.52 0.53 0.48 0.46", "LAK, whole hole": "0.00 0.00 0.00 0.00 0.00 0.00 0.00 0.00 0.01 0.02 0.08 0.18 0.32 0.46 0.61 0.77 0.86 0.86 1.01 1.21 1.27 1.27 1.36 1.34 1.03 0.71 0.53 0.42 0.40 0.42 0.43 0.42 0.40 0.42 0.42 0.40 0.41 0.41 0.42 0.41 0.39"}, "peaks_in_eV_(and_Mb)": {"r²SCAN, whole hole": "539.2 (1.39)", "r²SCAN, half a hole": "537.9 (1.28), 540.2 (1.18), 542.6 (0.84), 546.8 (0.53)", "LAK, whole hole": "539.2 (1.39)"}, "edge_eV": {"r²SCAN, whole hole": 533.74, "r²SCAN, half a hole": 534.02, "LAK, whole hole": 533.77}, "mean_energy_eV": {"r²SCAN, whole hole": 539.71, "r²SCAN, half a hole": 540.44, "LAK, whole hole": 539.74}}, "change_from_the_perfect_film_eV": {"edge": {"r²SCAN, whole hole": 1.45, "r²SCAN, half a hole": 1.76, "LAK, whole hole": 1.56}, "mean energy": {"r²SCAN, whole hole": 1.1, "r²SCAN, half a hole": 1.48, "LAK, whole hole": 1.18}}, "run_times": ["r²SCAN ground state, with core levels and field gradients, in VASP, 2 runs (154 to 155 atoms): 383 to 434 s each on 16 vCPUs (AMD EPYC, Intel Xeon).", "r²SCAN single point with a core hole, and its absorption at that density, in VASP, 2 runs (154 to 155 atoms): 1,343 to 3,544 s each on 16 vCPUs (AMD EPYC).", "r²SCAN single point with half a core hole, and its absorption at that density, in VASP, 2 runs (154 to 155 atoms): 1,464 to 1,802 s each on 16 vCPUs (AMD EPYC, Intel Xeon).", "LAK single point with a core hole, and its absorption at that density, in VASP, 2 runs (154 to 155 atoms): 1,683 to 1,845 s each on 16 vCPUs (AMD EPYC, Intel Xeon).", "LAK ground state, with core levels and field gradients, in VASP, 2 runs (154 to 155 atoms): 616 to 630 s each on 16 vCPUs (AMD EPYC)."]}